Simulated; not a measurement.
{"material": "GaN with Sc on 33.3% of the cation sites, as a (0001) film at -3% biaxial strain", "series": ["GaN with n Sc on cation sites, in a cell of 48 formula units, as a film at -3% strain: the number n changes", "GaN with 16 Sc on cation sites, in a cell of 48 formula units, as a film: the strain changes", "GaN with 16 X on cation sites, in a cell of 48 formula units, as a film at -3% strain: the element X changes"], "method": "Plane-wave PAW DFT in our DFT code, with static nuclei, in a neutral periodic cell of 48 formula units, Ga32Sc16N48. Structures were searched with the learned potential PET-MAD, which also proposed the steps, and relaxed on r²SCAN+rVV10's forces at the k-point (¼, ¼, ¼). Values in r²SCAN, PBEsol and LDA are each relaxed again in that functional, on its own lattice, and HSE06's are single points on the r²SCAN+rVV10 structures. Energies, gaps and charges are taken on four k-points that include Γ, after a search for lower electronic states, which also tries spin in the main method, and in the others if the gap is narrow. A gap is between the last filled and the first empty level there, a defect's included. The smooth cutoff is centred at 570 eV, or 510 eV in HSE06. The film is a bulk cell with no surfaces, whose plane is held at this strain from the same composition's stress-free wurtzite phase (positive is tensile). Its height is free. The cations are in one fixed quasi-random arrangement. Coordinations are Hoppe's effective ones, with their weighted bond lengths. The dopants' and vacancies' sites aren't searched again in the reversed state, so it can differ in energy. Uniform reversal is a climbing elastic band on which the columns of atoms along c are held in step. The atoms are otherwise free. A barrier is its top over the starting state. That top wasn't tested for a second unstable direction, so a lower way may lie beside it. The polarisation is half the charge that a reversal moves along c, by Berry phases. Those phases, and the images' and the reversed state's energies, are at (¼, ¼, ¼). The steepest slope is the field along c at which the band's own path would run downhill throughout. Nothing is relaxed in a field, so it only estimates the intrinsic coercive field. Real films switch by nuclei and moving walls, at lower fields. The free path holds no atoms, and its barrier depends on the cell's size. It was searched with PET-MAD, on which its way between the saddles rests. The other methods have only the saddle that is highest in the main one.", "known_errors": ["The checks against measurements give mean differences, for r²SCAN+rVV10 unless another method is named. Our marks were set beforehand. A value's is in brackets, and changes between compositions or stresses have to be within 50% of their size, with 80% going the right way.", "The polarisation, against the remanent one of AlScN, AlBN, AlYN, AlGdN, GaScN and ZnMgO films: 7% off on 15 values (mark 10%); the changes are 37% off; 6 of 6 go the right way. This met our marks.", "The steepest slope of a uniform reversal's energy against its polarisation, in stress-free cells, against alloy films' coercive fields: 4.0 times as large on 9 values (mark 50%). This missed our marks. In clamped AlScN it's 6 times. Films switch by nuclei and moving walls.", "That slope's relative changes, against those of coercive fields: the changes are 39% off; 12 of 14 go the right way. This met our marks.", "Barriers have no measured values. Other dopants weren't checked, nor the effects of vacancies.", "VASP's r²SCAN+rVV10 differs by 1% on 6 barriers (of 228 meV per formula unit on average).", "In undoped crystals, on 24 barriers (of 409 meV per formula unit on average), the differences from the RPA are 3% for r²SCAN+rVV10, 4% for r²SCAN, 8% for PBEsol, 4% for LDA and 2% for HSE06.", "The free path is searched twice, the second time harder, and the lower sound one is kept. ", "Our DFT code warns that the Berry phases' mesh is coarse, but 2×2×4 k-points changed 7 polarisations by 0.2% at most.", "Another quasi-random arrangement of the dopants changed 12 uniform barriers by 4% on average, and 19 meV per formula unit at most."], "starting_state": {"r²SCAN+rVV10": {"a_A": 3.2, "c_A": 5.346, "c_over_a": 1.67, "mean_u": 0.3736, "least_and_most_buckling_of_a_column_A": [0.56, 0.74], "volume_per_cation_site_A3": 23.71, "by_element": {"Ga": {"coordination": 4.0, "bond_A": 1.938, "bader_charge_e": 1.65}, "Sc": {"coordination": 4.0, "bond_A": 2.053, "bader_charge_e": 1.87}, "N": {"coordination": 3.9, "bond_A": 1.968, "bader_charge_e": -1.72}}, "mean_stress_in_the_plane_GPa": -9.8}, "gap_eV": {"r²SCAN+rVV10": 3.13, "HSE06": 3.97}}, "uniform_reversal": {"by the layered hexagonal structure": {"motion": "Each buckled layer flattens, and buckles the other way.", "barrier_meV_per_formula_unit": {"r²SCAN+rVV10": 511.6, "r²SCAN": 499.5, "PBEsol": 484.5, "LDA": 507.3, "HSE06": 507.7}, "polarisation_uC_per_cm2": {"r²SCAN+rVV10": 131.6, "r²SCAN": 131.1, "PBEsol": 131.7, "LDA": 134.2}, "steepest_slope_as_a_field_there_and_back_MV_per_cm": {"r²SCAN+rVV10": [40.0, 42.3], "r²SCAN": [39.9, 42.6], "PBEsol": [38.1, 40.5], "LDA": [40.0, 43.0]}, "reversed_state's_energy_meV_per_formula_unit": {"r²SCAN+rVV10": 1.0, "r²SCAN": 0.9, "PBEsol": 0.8, "LDA": 0.8}, "r²SCAN+rVV10": {"anions'_mean_travel_against_the_cations_A": 1.351, "effective_charge_of_an_anion_over_that_travel_e": -2.88, "images": {"charge_switched_uC_per_cm2": [0.0, 1.4, 7.9, 28.0, 59.8, 97.1, 137.7, 176.0, 210.9, 239.1, 256.6, 262.1, 263.2], "energy_meV_per_formula_unit": [0.0, 6.6, 41.6, 147.1, 322.4, 463.3, 511.5, 458.0, 306.4, 138.5, 40.1, 7.0, 1.0], "largest_force_left_eV_per_A": 0.04}}, "top": {"r²SCAN+rVV10": {"a_A": 3.2, "c_A": 5.392, "c_over_a": 1.685, "mean_u": 0.507, "least_and_most_buckling_of_a_column_A": [-0.04, -0.03], "volume_per_cation_site_A3": 23.91, "by_element": {"Ga": {"coordination": 3.1, "bond_A": 1.83, "bader_charge_e": 1.64}, "Sc": {"coordination": 3.9, "bond_A": 2.028, "bader_charge_e": 1.88}, "N": {"coordination": 3.1, "bond_A": 1.877, "bader_charge_e": -1.72}}, "mean_stress_in_the_plane_GPa": -25.5}, "gap_eV": {"r²SCAN+rVV10": 2.41, "HSE06": 3.13}}}}, "lowest_free_path_found": {"search": "PET-MAD relaxed 10 paths, towards 1 reversed state. The one that was kept, by its r²SCAN+rVV10 top, began as the route by the layered hexagonal structure, taken by single columns. It has 21 high summits in PET-MAD, of which r²SCAN+rVV10 refined 1.", "barrier_meV_per_formula_unit": {"r²SCAN+rVV10": 94.7, "r²SCAN": 86.7, "PBEsol": 87.6, "LDA": 95.2, "HSE06": 81.6}, "r²SCAN+rVV10": {"barrier_eV_per_cell": 4.55, "barrier_over_the_lowest_uniform_one": 0.19, "columns_at_the_top": {"under a fifth of the way": 15, "on their way": 1, "over four fifths of the way": 8}}, "top": {"r²SCAN+rVV10": {"a_A": 3.2, "c_A": 5.522, "c_over_a": 1.726, "mean_u": 0.4604, "least_and_most_buckling_of_a_column_A": [-0.79, 0.8], "volume_per_cation_site_A3": 24.49, "by_element": {"Ga": {"coordination": 3.9, "bond_A": 1.928, "bader_charge_e": 1.65}, "Sc": {"coordination": 4.0, "bond_A": 2.055, "bader_charge_e": 1.88}, "N": {"coordination": 3.8, "bond_A": 1.962, "bader_charge_e": -1.73}}, "mean_stress_in_the_plane_GPa": -9.4}, "gap_eV": {"r²SCAN+rVV10": 2.67, "HSE06": 3.49}}}, "changes": {"from": "GaN with Sc on 33.3% of the cation sites, as a (0001) film at 0% biaxial strain", "the barrier to uniform reversal by the layered hexagonal structure, in meV per formula unit": {"r²SCAN+rVV10": 191.8, "r²SCAN": 175.2, "PBEsol": 184.4, "LDA": 198.8, "HSE06": 178.6, "methods_agree_on_the_sign": "yes"}, "the barrier on the lowest free path found, in meV per formula unit": {"r²SCAN+rVV10": 7.1, "r²SCAN": 3.3, "PBEsol": 5.8, "LDA": 8.3, "HSE06": -0.2, "methods_agree_on_the_sign": "too close to tell"}, "the polarisation that reverses by the layered hexagonal structure, in μC/cm²": {"r²SCAN+rVV10": 15.1, "r²SCAN": 14.5, "PBEsol": 14.9, "LDA": 15.6, "methods_agree_on_the_sign": "yes"}}, "r²SCAN+rVV10_structure_at_the_top_by_the_layered_hexagonal_structure": {"cell_A": [[9.6, 0.0, 0.0], [0.0, 11.086, 0.0], [0.0, 0.0, 10.785]], "fractional_positions": {"Ga": "0.0012 0.0202 0.9679; 0.1621 0.2557 0.9300; 0.9951 0.1568 0.2276; 0.9876 0.9993 0.4790; 0.1562 0.2526 0.4948; 0.9856 0.1693 0.6937; 0.1591 0.4227 0.7085; 0.0128 0.6802 0.1917; 0.1564 0.9204 0.2611; 0.9853 0.4983 0.4589; 0.0048 0.6664 0.7572; 0.1657 0.9226 0.7044; 0.3282 0.1703 0.2109; 0.4926 0.4036 0.2113; 0.5073 0.2464 0.4742; 0.3354 0.4954 0.9717; 0.5010 0.7400 0.9928; 0.5015 0.9244 0.2349; 0.5107 0.7486 0.4415; 0.5079 0.9112 0.6875; 0.8314 0.2540 0.9710; 0.6632 0.1611 0.1675; 0.6743 0.9961 0.4643; 0.8255 0.2444 0.4428; 0.6729 0.1630 0.7423; 0.8423 0.4179 0.7146; 0.6624 0.5038 0.9783; 0.8342 0.9261 0.1861; 0.6670 0.4961 0.4380; 0.8355 0.7465 0.4657; 0.6895 0.6728 0.7129; 0.8394 0.9208 0.7500", "Sc": "0.1599 0.4085 0.2332; 0.0078 0.4950 0.9827; 0.1909 0.7692 0.9545; 0.1625 0.7464 0.4954; 0.3250 0.0080 0.0014; 0.4931 0.2621 0.9433; 0.3367 0.0103 0.4533; 0.3318 0.1636 0.7148; 0.5175 0.4204 0.7008; 0.3350 0.6601 0.2367; 0.3355 0.4885 0.4695; 0.3496 0.6652 0.7251; 0.6457 0.9893 0.9517; 0.8292 0.4119 0.2104; 0.8432 0.7547 0.9736; 0.6775 0.6702 0.2195", "N": "0.9866 0.9975 0.2536; 0.1593 0.2311 0.2253; 0.9892 0.1668 0.4890; 0.1438 0.4106 0.4430; 0.9988 0.0021 0.7006; 0.1479 0.2589 0.7072; 0.9948 0.1804 0.9396; 0.1871 0.4025 0.0061; 0.9984 0.5168 0.1869; 0.1667 0.7582 0.2402; 0.9852 0.6544 0.5026; 0.1572 0.9238 0.4590; 0.0020 0.4974 0.7622; 0.1662 0.7549 0.7158; 0.0246 0.6707 0.9544; 0.1465 0.9309 0.0141; 0.3337 0.0067 0.2486; 0.4929 0.2430 0.1762; 0.3334 0.1842 0.5075; 0.5224 0.4070 0.5014; 0.3382 0.9852 0.7125; 0.5117 0.2464 0.7472; 0.3197 0.1670 0.9251; 0.5022 0.4414 0.9168; 0.3421 0.4803 0.2688; 0.5029 0.7635 0.2436; 0.3434 0.6686 0.4565; 0.5115 0.9127 0.4821; 0.3234 0.4947 0.6791; 0.5248 0.7464 0.6982; 0.3391 0.6532 0.0107; 0.4649 0.8921 0.9481; 0.6588 0.9952 0.1789; 0.8284 0.2319 0.2144; 0.6623 0.1576 0.4458; 0.8309 0.4094 0.4285; 0.6660 0.9968 0.7439; 0.8240 0.2553 0.7067; 0.6697 0.1676 0.9711; 0.8183 0.4147 0.0031; 0.6467 0.4912 0.2301; 0.8503 0.7632 0.1827; 0.6773 0.6631 0.4303; 0.8293 0.9081 0.4847; 0.6951 0.5133 0.6933; 0.8418 0.7551 0.7637; 0.6660 0.6642 0.0085; 0.8410 0.9346 0.9592"}}, "run_times": ["one route's r²SCAN+rVV10 relaxations and elastic bands in our DFT code, with starts and steps from PET-MAD (96 atoms): 2,211 s on 8 vCPUs (Intel Xeon).", "a search for paths with PET-MAD, and its r²SCAN+rVV10 saddles in our DFT code, 2 runs (96 atoms): 5,782 to 9,677 s each on 8 vCPUs (Intel Xeon).", "r²SCAN+rVV10 single points in our DFT code, with a search for lower electronic states and Bader charges (96 atoms): 1,640 s on 8 vCPUs (Intel Xeon).", "the phases, bands and saddle relaxed again in r²SCAN, in our DFT code, with steps from PET-MAD (96 atoms): 624 s on 8 vCPUs (AMD EPYC).", "r²SCAN single points in our DFT code, with a search for lower electronic states (96 atoms): 250 s on 8 vCPUs (Intel Xeon).", "the phases, bands and saddle relaxed again in PBEsol, in our DFT code, with steps from PET-MAD (96 atoms): 445 s on 8 vCPUs (Intel Xeon).", "PBEsol single points in our DFT code, with a search for lower electronic states (96 atoms): 84 s on 8 vCPUs (Intel Xeon).", "the phases, bands and saddle relaxed again in LDA, in our DFT code, with steps from PET-MAD (96 atoms): 673 s on 8 vCPUs (AMD EPYC).", "LDA single points in our DFT code, with a search for lower electronic states (96 atoms): 80 s on 8 vCPUs (Intel Xeon).", "HSE06 single points in our DFT code, with a search for lower electronic states (96 atoms): 2,288 s on 16 vCPUs (Intel Xeon).", "r²SCAN+rVV10 single points in our DFT code, with a search for lower electronic states and Berry phases (96 atoms): 539 s on 8 vCPUs (AMD EPYC).", "r²SCAN single points in our DFT code, with a search for lower electronic states and Berry phases (96 atoms): 655 s on 8 vCPUs (Intel Xeon).", "PBEsol single points in our DFT code, with a search for lower electronic states and Berry phases (96 atoms): 181 s on 8 vCPUs (AMD EPYC).", "LDA single points in our DFT code, with a search for lower electronic states and Berry phases (96 atoms): 376 s on 8 vCPUs (Intel Xeon)."]}